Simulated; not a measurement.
{"formula": "Na3RhPu3S8", "space_group": "R-3m", "property": "relaxed structure and formation energy", "method": {"name": "r²SCAN", "program": "dft", "known_error": "On compounds of Pa to Cm in our tests, with or without rVV10, it missed over 50 measured formation enthalpies by 0.07 to 0.08 eV per atom and 147 volumes by 2.2% on average."}, "notes": ["A learned potential took the relaxation's first steps, and DFT finished it. No distortion of lower symmetry was looked for, except any that an order of spins or orbitals brings, so the crystal may be unstable against one.", "The values with spin–orbit coupling rest on a further run, with no atom moved and the spins started along c. All the others leave it out. With Pa to Cm we haven't tested the coupling's effect on the formation energy against measurement, and it can differ much between functionals and between programs.", "The hull is built from a list of measured and predicted phases of these elements, in the same method. Most of those were relaxed by a learned potential and then loosely by DFT, which in a few left the potential's cell as it was.", "In our tests the cohesive energies of 22 transition metals missed by 0.4 eV per atom on average, and a compound carries its elements' errors in proportion.", "In our tests the cohesive energies of Th to Cm missed by up to 1 eV per atom.", "The density takes Pu's mass number as 244.", "The states at the Fermi level are averaged over about 0.1 eV.", "A label such as S1 counts that element's sites, in the structure's order.", "The formation energy is relative to bcc Na, fcc Rh, distorted δ-Pu (not its usual form, antiferromagnetic in r²SCAN, unlike the real metal) and orthorhombic S₈.", "Our list of phases has no other structure of this formula, so none was compared.", "A partly filled 5f shell has several states in r²SCAN, and a calculation can end in one that is up to 0.1 eV per atom above the lowest, with another gap and another ranking of the magnetic orders.", "The moments on plutonium are the spins alone, without the orbital moment, which opposes the spin and is usually as large or larger. The real moments on plutonium, and their order, may be quite different, or they may vanish. With five 5f electrons plutonium's real moment is about 1 μB at most, and with six it is zero, so a larger spin here doesn't mean a larger real moment.", "Plutonium has no stable isotope, so this crystal is radioactive.", "r²SCAN can give a metal moments that are too large, or that the real one lacks, and can choose the wrong order."], "caution": "Some of these results are doubtful; see the notes after them.", "values": {"formation_energy_eV_per_atom": -1.616, "energy_above_hull_meV_per_atom": 48, "cohesive_energy_eV_per_atom": 4.42, "band_gap_eV": 0.0, "states_at_fermi_level_per_eV_per_atom": 0.5, "unenhanced_sommerfeld_coefficient_mJ_per_K2_per_mol_of_atoms": 1.18, "density_g_per_cm3": 5.43, "volume_Å3_per_atom": 23.65, "magnetic_order": "ferromagnetic", "kind_of_order_is_decided_in_this_method": false, "net_moment_μB_per_formula_unit": 14.0, "formation_energy_with_spin_orbit_eV_per_atom": -1.613, "band_gap_with_spin_orbit_eV": 0.0, "states_at_fermi_level_with_spin_orbit_per_eV_per_atom": 0.59, "dimensions_of_bonding": 3, "is_polar": false, "nearest_neighbours_Å": {"Rh–S": 2.46, "Pu–S": 2.75, "Na–S": 2.87}, "neighbours": {"Na": "6 S (2 at 2.87 and 4 at 2.91 Å) [NaS₆ octahedron, angles 75 to 105°]", "Rh": "6 S at 2.46 Å [RhS₆ octahedron]", "Pu": "6 S (2 at 2.75 and 4 at 2.76 Å) [PuS₆ octahedron, angles 77 to 103°]", "S1": "3 Pu at 2.75 Å and 3 Na at 2.87 Å", "S2": "1 Rh at 2.46 Å, 2 Pu at 2.76 Å and 2 Na at 2.91 Å"}, "shortest_distances_of_other_pairs_Å": {"Na–Na": 3.92, "Rh–Pu": 3.92, "Pu–Pu": 3.92}, "lowest_mixture_of_other_formulas": [{"formula": "NaPuS2", "space_group": "R-3m", "share_of_atoms": 0.8, "formation_energy_eV_per_atom": -1.938, "structure_is_by_analogy": true}, {"formula": "RhS2", "space_group": "Pnma", "share_of_atoms": 0.2, "formation_energy_eV_per_atom": -0.568, "structure_is_by_analogy": true}], "energy_above_that_mixture_meV_per_atom": 48}, "structure": {"cell": {"a": 7.839, "c": 20}, "sites": [["Na", "9d", 0.5, 0, 0.5], ["Rh", "3a", 0, 0, 0], ["Pu", "9e", 0.5, 0, 0], ["S", "6c", 0, 0, 0.2551], ["S", "18h", 0.1498, 0.8502, 0.0694]], "relaxed_in": "r²SCAN", "before_relaxation": {"source": "a calculated one from the Alexandria database", "space_group": "R-3m", "cell": {"a": 7.758, "c": 20.249}, "sites": [["Na", "9d", 0.5, 0, 0.5], ["Rh", "3a", 0, 0, 0], ["Pu", "9e", 0.5, 0, 0], ["S", "6c", 0, 0, 0.2572], ["S", "18h", 0.1523, 0.8477, 0.0696]]}}, "notes_on_the_results": {"notes": ["Through its 6 S, Na shares edges with 4 Na, 2 Rh and 4 Pu, and corners with 6 Pu. Through its 6 S, Rh shares edges with 6 Na and 6 Pu. Through its 6 S, Pu shares edges with 4 Na, 2 Rh and 4 Pu, and corners with 6 Na.", "The magnetic order is undecided, since the lowest states are too close to rank with confidence.", "Any gap is under 0.05 eV. Its Fermi level lies about 0.3 eV above a gap of about 0.3 eV, with 2 electrons between them for every 15 atoms, and less than 0.1 eV below a gap of about 0.4 eV, with 1 hole between them for every 15 atoms. r²SCAN puts the filled 5f levels of plutonium too high and the empty ones too low, which can close a gap, and then makes its magnetic order unreliable."]}, "run_times": {"relaxation_and_ground_state": ["The learned potential PET-OMat, first guess at the structure, which DFT may not use (15 atoms): 10 s on 4 vCPUs (AMD EPYC).", "r²SCAN single point, 2 runs (15 atoms, spin-polarised): 48 s (3×3×3 k-mesh) and 52 s (98 k-points, light settings) on 4 vCPUs (Intel Xeon).", "r²SCAN single point, 12 runs (spin-polarised): from 17 s (30 atoms, 49 k-points, light settings) to 9.3 min (60 atoms, 64 k-points, light settings) on 16 vCPUs (Intel Xeon), summing to 27 min.", "r²SCAN relaxation (15 atoms, 5×5×5 k-mesh, spin-polarised, 6 steps): 1.7 min on 16 vCPUs (Intel Xeon).", "r²SCAN single point with band energies, 2 runs (15 atoms, 400 k-points, spin-polarised): 90 s (bands at 5 k-points) and 1.7 min (bands at 90 k-points) on 16 vCPUs (Intel Xeon).", "r²SCAN single point with density of states (15 atoms, 4×4×4 k-mesh, 8×8×8 k-mesh for the density of states, spin-polarised): 45 s on 16 vCPUs (Intel Xeon).", "r²SCAN+SOC single point with density of states (15 atoms, 4×4×4 k-mesh, 8×8×8 k-mesh for the density of states): 6.1 min on 16 vCPUs (Intel Xeon).", "Together these used 11 vCPU-hours."]}}